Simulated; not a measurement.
{"formula": "CoCrTe2", "space_group": "P2_1/c", "property": "band gap", "method": {"name": "HSE06, without phonons or spin–orbit coupling", "program": "dft", "known_error": "In our tests on 44 magnetic insulators of 3d metals, HSE06 missed the measured gap, mostly an edge of absorption, by 0.7 eV on average, and was usually too wide."}, "notes": ["Whether the gap is direct is judged in the zone of the magnetic cell, which is twice as large as the crystal's primitive cell and folds its bands.", "Spin–orbit coupling, which is left out, may narrow or close this gap.", "In our tests on 257 tellurides, it took 0.2 eV off the gap in the median, and up to 0.6.", "HSE06 can open a false gap in a magnetic chalcogenide, pnictide or intermetallic compound of V, Cr, Fe, Co or Ni that is really a metal, or make a real gap far too wide: in one of our tests three times the measured one.", "HSE06 with spin–orbit coupling isn't set up here for magnets.", "The remaining notes are on the crystal's structure and ground state.", "r²SCAN+rVV10 can give a metal moments that are too large, or that the real one lacks, and can choose the wrong order.", "r²SCAN puts the magnetic metals Cr, Fe and Co too low in energy beside many of their compounds, so this crystal's energy above the hull may be too high."], "caution": "The crystal's structure or ground state is in some doubt; see the notes after the results.", "values": {"band_gap_eV": 0.22, "gap_type": "indirect", "least_direct_gap_eV": 0.4, "band_gap_with_spin_orbit_eV": null}, "structure": {"cell": {"a": 8.017, "b": 6.586, "c": 8.174, "beta": 117.75}, "sites": [["Co", "4e", 0.1201, 0.1211, 0.0605], ["Cr", "4e", 0.0244, 0.5357, 0.812], ["Te", "4e", 0.2123, 0.7383, 0.1432], ["Te", "4e", 0.3029, 0.2554, 0.8955]], "relaxed_in": "r²SCAN+rVV10", "starting_structure": "a calculated one from the Alexandria database"}, "ground_state": {"method": "r²SCAN+rVV10", "program": "dft", "energy_above_hull_meV_per_atom": 135, "band_gap_eV": 0.0, "band_gap_with_spin_orbit_eV": 0.0, "magnetic_order": "antiferromagnetic"}, "notes_on_the_results": {"notes": ["The remaining notes are on the crystal's structure and ground state.", "The ground state's bands, in r²SCAN+rVV10, touch or overlap only slightly, and that functional can close a real gap."]}, "run_times": {"this_property": ["HSE06 single point with band energies, 6 runs (32 atoms, 8 k-points, spin-polarised): from 2.4 min (bands at 10 k-points) to 3.6 min (bands at 9 k-points) on 32 vCPUs (Intel Xeon), summing to 19 min.", "PBEsol+U single point, 2 runs (32 atoms, 4 k-points, spin-polarised): 28 to 51 s each on 4 vCPUs (Intel Xeon).", "PBEsol+U search for the lowest filling of the orbitals (32 atoms, 4 k-points, spin-polarised, light settings): 2.3 min on 16 vCPUs (Intel Xeon).", "Together these used 11 vCPU-hours."]}}